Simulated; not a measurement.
{"material": "monolayer SnS on TaS₂", "family": "contacts to monolayer semiconductors", "design": {"channel": "SnS", "contact": "TaS2", "face": null}, "system": "monolayer SnS on TaS₂", "channel": "SnS", "contact": "TaS₂", "contact_structure": "2H", "contact_face": "(0001)", "method": "One unstrained sheet on a slab of the contact, relaxed in r²SCAN+rVV10 by our DFT code, with 0.1 eV of Gaussian smearing, from a structure that the learned potential PET-MAD had chosen and relaxed. The free sheet's HSE06 band edges, with spin–orbit shifts from r²SCAN in VASP, are placed by the electrostatic potential at the sheet's innermost atoms. The values are the cells' weighted mean.", "check_against_measurements": {"summary": "Against published spectra of 18 monolayers on clean conductors (such as those of Bruix et al.), hole barriers were 0.20 eV off (root mean square, and 0.64 at worst), and the change from one channel to another 0.13 eV off, while three monolayer transistors' electron barriers (Xing et al. and Liu et al.) were 0.16 to 0.63 eV under the calculated ones. The change from one contact to another is much less sure: in those spectra it was 0.23 eV off, no better than predicting no change (0.20), and in devices, mostly of thicker flakes that were calculated as one sheet, it was 0.34 eV off against 0.42, a gain that rests on one laboratory's series, with only 5 of 14 large calculated changes measured at half their size or more. One more measured contact gave no result, as its relaxation didn't settle. A later comparison, with one spectrum each of MoSSe, WSSe, PtTe₂, phosphorene, arsenene and PbI₂ (such as that of Sakano et al.), was worse: their hole barriers were 0.38 eV off (0.73 for phosphorene), and a change of channel 0.41 eV, against 0.73 for predicting none. Beyond those, only the dichalcogenides of Mo and W, PtSe₂, InSe and GaSe were compared. The other properties, the metallic compounds and most of the other contacts weren't.", "properties": {"electron barrier": {"bar": "missed, with an error of 0.23 eV in a change of contact in spectra, against 0.20 for predicting no change, though it met the bar in devices and, over all the spectra, for a change of channel", "least_change_taken_as_resolved": "0.45 eV"}, "hole barrier": {"bar": "missed, with an error of 0.23 eV in a change of contact in spectra, against 0.20 for predicting no change, though it met the bar in devices and, over all the spectra, for a change of channel", "least_change_taken_as_resolved": "0.45 eV"}}, "failed": {"a barrier's change between two contacts, against spectra": "an error in a change of 0.23 eV, against a bar of 0.40 and 0.20 for predicting no change, though it beat that against devices"}}, "limits": "This is an ideal, clean and static contact to an undoped sheet, unlike a metal that is evaporated straight onto one. The free sheet's edges are moved rigidly, which leaves out the contact's screening of the gap and the mixing of their states. Barriers read from transistors can be far lower. Only pure Fe, Co and Ni have spin, and no charge density wave is looked for, though a contact's free top layer can relax into one. The sheet can shift one thin slab's work function by up to about 0.3 eV.", "definitions": "The electron barrier is the sheet's conduction edge less the Fermi level, and the hole barrier the Fermi level less its valence edge. The spacing is between the two facing planes of atoms. The work of separation parts the two without letting either relax.", "free_sheet": {"structure": "puckered", "lattice_A": [3.959, 4.351], "ionisation_energy_eV": 5.134, "electron_affinity_eV": 2.996}, "values": {"electron_barrier_eV": 1.899, "hole_barrier_eV": 0.238, "work_function_of_slab_underside_eV": 6.107, "vacuum_level_change_on_adding_sheet_eV": -1.128, "rigid_work_of_separation_J_per_m2": 0.443, "spacing_between_outer_planes_A": 2.929}, "cells": [{"contact_thickness": "2 layers", "contact_strains": [0.04, -0.0103], "area_A2": 68.9, "weight": 0.364, "values": {"electron_barrier_eV": 1.892, "hole_barrier_eV": 0.246, "work_function_of_slab_underside_eV": 6.14, "vacuum_level_change_on_adding_sheet_eV": -1.158, "rigid_work_of_separation_J_per_m2": 0.446, "spacing_between_outer_planes_A": 2.931}, "largest_force_eV_per_A": 0.032, "structure_from_learned_potential": {"cell_A": [[0.0, 8.701, 0.0], [-7.919, -4.351, 0.0], [0.0, 0.0, 29.145]], "symbols": ["Sn", "Sn", "S", "S", "Sn", "Sn", "S", "S", "Sn", "Sn", "S", "S", "Sn", "Sn", "S", "S", "S", "S", "S", "S", "S", "S", "S", "Ta", "Ta", "Ta", "Ta", "Ta", "Ta", "Ta", "S", "S", "S", "S", "S", "S", "S", "S", "S", "S", "S", "S", "S", "S", "Ta", "Ta", "Ta", "Ta", "Ta", "Ta", "Ta", "S", "S", "S", "S", "S", "S", "S"], "positions_A": [[-5.503, 0.18, 19.181], [-3.558, 2.408, 22.131], [-5.528, 0.655, 21.766], [-3.558, 2.817, 19.599], [-5.533, 4.578, 19.2], [-3.549, 6.749, 22.145], [-5.529, 5.01, 21.789], [-3.534, 7.133, 19.611], [-1.559, 0.215, 19.199], [0.408, 2.412, 22.143], [-1.57, 0.665, 21.779], [0.412, 2.799, 19.608], [-1.564, 4.554, 19.192], [0.408, 6.75, 22.127], [-1.567, 5.002, 21.786], [0.409, 7.153, 19.595], [-2.21, 6.321, 16.273], [-1.096, 3.214, 16.277], [0.047, 0.106, 16.279], [-4.484, 3.831, 16.272], [-3.355, 0.719, 16.275], [-6.747, 1.339, 16.262], [-5.611, -1.752, 16.288], [-4.095, 5.717, 14.743], [-2.966, 2.6, 14.738], [-1.833, -0.505, 14.731], [-6.36, 3.224, 14.734], [-5.228, 0.115, 14.725], [-0.704, 5.091, 14.728], [-7.487, -2.366, 14.743], [-2.221, 6.32, 13.197], [-1.086, 3.207, 13.205], [0.045, 0.107, 13.204], [-4.479, 3.836, 13.207], [-3.348, 0.725, 13.197], [-6.743, 1.348, 13.191], [-5.612, -1.765, 13.204], [-2.64, 4.351, 10.08], [-1.508, 1.243, 10.08], [-0.377, 6.837, 10.08], [-4.902, 1.865, 10.08], [-3.771, -1.243, 10.08], [-7.164, -0.622, 10.08], [-6.033, 4.972, 10.08], [-4.148, 5.594, 8.546], [-3.017, 2.486, 8.546], [-1.885, -0.622, 8.546], [-6.41, 3.108, 8.546], [-5.279, 0.0, 8.546], [-0.754, 4.972, 8.546], [-7.542, -2.486, 8.546], [-2.64, 4.351, 7.0], [-1.508, 1.243, 7.0], [-0.377, 6.837, 7.0], [-4.902, 1.865, 7.0], [-3.771, -1.243, 7.0], [-7.164, -0.622, 7.0], [-6.033, 4.972, 7.0]]}, "structure_after_dft": {"cell_A": [[0.0, 8.701, 0.0], [-7.919, -4.351, 0.0], [0.0, 0.0, 29.145]], "symbols": ["Sn", "Sn", "S", "S", "Sn", "Sn", "S", "S", "Sn", "Sn", "S", "S", "Sn", "Sn", "S", "S", "S", "S", "S", "S", "S", "S", "S", "Ta", "Ta", "Ta", "Ta", "Ta", "Ta", "Ta", "S", "S", "S", "S", "S", "S", "S", "S", "S", "S", "S", "S", "S", "S", "Ta", "Ta", "Ta", "Ta", "Ta", "Ta", "Ta", "S", "S", "S", "S", "S", "S", "S"], "positions_A": [[-5.438, 0.106, 19.124], [-3.488, 2.344, 22.069], [-5.457, 0.576, 21.71], [-3.485, 2.782, 19.518], [-5.461, 4.551, 19.195], [-3.464, 6.685, 22.083], [-5.458, 4.935, 21.774], [-3.473, 7.03, 19.525], [-1.494, 0.171, 19.155], [0.472, 2.341, 22.083], [-1.513, 0.583, 21.738], [0.477, 2.694, 19.528], [-1.484, 4.507, 19.167], [0.496, 6.688, 22.069], [-1.482, 4.929, 21.756], [0.485, 7.122, 19.514], [-2.222, 6.294, 16.233], [-1.152, 3.184, 16.234], [0.037, 0.098, 16.21], [-4.527, 3.831, 16.214], [-3.386, 0.688, 16.232], [-6.785, 1.307, 16.247], [-5.628, -1.779, 16.233], [-4.104, 5.723, 14.682], [-3.02, 2.571, 14.692], [-1.876, -0.548, 14.681], [-6.394, 3.142, 14.683], [-5.271, 0.122, 14.676], [-0.704, 5.075, 14.674], [-7.53, -2.338, 14.693], [-2.229, 6.29, 13.143], [-1.148, 3.183, 13.158], [0.031, 0.104, 13.182], [-4.521, 3.832, 13.168], [-3.377, 0.698, 13.156], [-6.777, 1.313, 13.12], [-5.64, -1.791, 13.162], [-2.64, 4.351, 10.173], [-1.508, 1.243, 10.173], [-0.377, 6.837, 10.173], [-4.902, 1.865, 10.173], [-3.771, -1.243, 10.173], [-7.164, -0.622, 10.173], [-6.033, 4.972, 10.173], [-4.148, 5.594, 8.638], [-3.017, 2.486, 8.638], [-1.885, -0.622, 8.638], [-6.41, 3.108, 8.638], [-5.279, 0.0, 8.638], [-0.754, 4.972, 8.638], [-7.542, -2.486, 8.638], [-2.64, 4.351, 7.096], [-1.508, 1.243, 7.096], [-0.377, 6.837, 7.096], [-4.902, 1.865, 7.096], [-3.771, -1.243, 7.096], [-7.164, -0.622, 7.096], [-6.033, 4.972, 7.096]]}}, {"contact_thickness": "2 layers", "contact_strains": [0.0175, -0.0345], "area_A2": 103.35, "weight": 0.636, "values": {"electron_barrier_eV": 1.904, "hole_barrier_eV": 0.234, "work_function_of_slab_underside_eV": 6.088, "vacuum_level_change_on_adding_sheet_eV": -1.111, "rigid_work_of_separation_J_per_m2": 0.442, "spacing_between_outer_planes_A": 2.928}, "largest_force_eV_per_A": 0.017, "structure_from_learned_potential": {"cell_A": [[0.0, 8.701, 0.0], [-11.878, 0.0, 0.0], [0.0, 0.0, 29.267]], "symbols": ["Sn", "Sn", "S", "S", "Sn", "Sn", "S", "S", "Sn", "Sn", "S", "S", "Sn", "Sn", "S", "S", "Sn", "Sn", "S", "S", "Sn", "Sn", "S", "S", "S", "S", "S", "S", "S", "S", "S", "S", "S", "S", "S", "Ta", "Ta", "Ta", "Ta", "Ta", "Ta", "Ta", "Ta", "Ta", "Ta", "Ta", "S", "S", "S", "S", "S", "S", "S", "S", "S", "S", "S", "S", "S", "S", "S", "S", "S", "S", "S", "S", "S", "S", "Ta", "Ta", "Ta", "Ta", "Ta", "Ta", "Ta", "Ta", "Ta", "Ta", "Ta", "S", "S", "S", "S", "S", "S", "S", "S", "S", "S", "S"], "positions_A": [[-7.568, 6.734, 19.308], [-5.617, 8.958, 22.258], [-7.587, 7.202, 21.896], [-5.621, 9.367, 19.726], [-7.594, 11.13, 19.33], [-5.607, 13.304, 22.267], [-7.591, 11.565, 21.919], [-5.599, 13.685, 19.733], [-3.628, 6.771, 19.332], [-1.651, 8.963, 22.265], [-3.633, 7.214, 21.914], [-1.65, 9.339, 19.73], [-3.62, 11.096, 19.312], [-1.654, 13.305, 22.254], [-3.627, 11.555, 21.905], [-1.653, 13.713, 19.721], [0.331, 6.767, 19.323], [2.31, 8.951, 22.26], [0.33, 7.212, 21.915], [2.316, 9.348, 19.727], [0.343, 11.102, 19.322], [2.304, 13.312, 22.265], [0.329, 11.558, 21.904], [2.301, 13.706, 19.732], [-2.255, 6.421, 16.392], [-1.186, 3.248, 16.388], [-0.094, 0.096, 16.398], [-5.502, 7.207, 16.396], [-4.414, 4.047, 16.388], [-3.345, 0.884, 16.398], [-8.742, 7.996, 16.382], [-7.659, 4.843, 16.406], [-6.579, 1.67, 16.388], [-10.906, 5.626, 16.389], [-9.815, 2.466, 16.398], [-4.074, 5.903, 14.828], [-2.997, 2.738, 14.823], [-1.911, 8.28, 14.835], [-7.314, 6.691, 14.825], [-6.235, 3.534, 14.835], [-5.154, 0.362, 14.83], [-10.557, 7.486, 14.827], [-9.469, 4.321, 14.835], [-8.396, 1.156, 14.829], [-0.838, 5.108, 14.827], [-11.632, 1.946, 14.827], [-2.257, 6.423, 13.273], [-1.177, 3.252, 13.266], [-0.098, 0.092, 13.269], [-5.496, 7.209, 13.269], [-4.419, 4.047, 13.268], [-3.336, 0.879, 13.273], [-8.736, 8.001, 13.266], [-7.655, 4.836, 13.273], [-6.576, 1.676, 13.275], [-10.895, 5.626, 13.273], [-9.815, 2.466, 13.272], [-2.52, 4.482, 10.131], [-1.44, 1.318, 10.131], [-0.36, 6.856, 10.131], [-5.759, 5.274, 10.131], [-4.679, 2.109, 10.131], [-3.599, 7.647, 10.131], [-8.998, 6.064, 10.131], [-7.919, 2.9, 10.131], [-6.839, 8.438, 10.131], [-11.158, 3.691, 10.131], [-10.078, 0.527, 10.131], [-3.959, 5.801, 8.57], [-2.88, 2.637, 8.57], [-1.8, 8.174, 8.57], [-7.199, 6.592, 8.57], [-6.119, 3.428, 8.57], [-5.039, 0.264, 8.57], [-10.438, 7.383, 8.57], [-9.358, 4.219, 8.57], [-8.279, 1.055, 8.57], [-0.72, 5.01, 8.57], [-11.518, 1.846, 8.57], [-2.52, 4.482, 7.0], [-1.44, 1.318, 7.0], [-0.36, 6.856, 7.0], [-5.759, 5.274, 7.0], [-4.679, 2.109, 7.0], [-3.599, 7.647, 7.0], [-8.998, 6.064, 7.0], [-7.919, 2.9, 7.0], [-6.839, 8.438, 7.0], [-11.158, 3.691, 7.0], [-10.078, 0.527, 7.0]]}, "structure_after_dft": {"cell_A": [[0.0, 8.701, 0.0], [-11.878, 0.0, 0.0], [0.0, 0.0, 29.267]], "symbols": ["Sn", "Sn", "S", "S", "Sn", "Sn", "S", "S", "Sn", "Sn", "S", "S", "Sn", "Sn", "S", "S", "Sn", "Sn", "S", "S", "Sn", "Sn", "S", "S", "S", "S", "S", "S", "S", "S", "S", "S", "S", "S", "S", "Ta", "Ta", "Ta", "Ta", "Ta", "Ta", "Ta", "Ta", "Ta", "Ta", "Ta", "S", "S", "S", "S", "S", "S", "S", "S", "S", "S", "S", "S", "S", "S", "S", "S", "S", "S", "S", "S", "S", "S", "Ta", "Ta", "Ta", "Ta", "Ta", "Ta", "Ta", "Ta", "Ta", "Ta", "Ta", "S", "S", "S", "S", "S", "S", "S", "S", "S", "S", "S"], "positions_A": [[-7.556, 6.721, 19.245], [-5.603, 8.937, 22.213], [-7.569, 7.178, 21.823], [-5.604, 9.362, 19.669], [-7.578, 11.124, 19.274], [-5.578, 13.277, 22.207], [-7.573, 11.547, 21.844], [-5.577, 13.671, 19.659], [-3.612, 6.775, 19.275], [-1.629, 8.933, 22.217], [-3.622, 7.194, 21.845], [-1.63, 9.314, 19.672], [-3.602, 11.082, 19.254], [-1.633, 13.282, 22.208], [-3.602, 11.531, 21.835], [-1.638, 13.719, 19.662], [0.344, 6.755, 19.268], [2.34, 8.926, 22.2], [0.356, 7.19, 21.843], [2.336, 9.348, 19.65], [0.357, 11.1, 19.261], [2.319, 13.289, 22.218], [0.34, 11.536, 21.835], [2.315, 13.686, 19.675], [-2.24, 6.414, 16.328], [-1.174, 3.233, 16.336], [-0.076, 0.086, 16.34], [-5.489, 7.193, 16.341], [-4.398, 4.036, 16.33], [-3.332, 0.874, 16.341], [-8.726, 7.984, 16.328], [-7.642, 4.833, 16.346], [-6.567, 1.666, 16.324], [-10.892, 5.618, 16.329], [-9.8, 2.454, 16.336], [-4.057, 5.889, 14.764], [-2.972, 2.731, 14.756], [-1.896, 8.28, 14.773], [-7.291, 6.682, 14.758], [-6.214, 3.535, 14.768], [-5.136, 0.346, 14.772], [-10.531, 7.484, 14.76], [-9.453, 4.314, 14.773], [-8.378, 1.135, 14.765], [-0.821, 5.086, 14.769], [-11.612, 1.936, 14.762], [-2.238, 6.414, 13.219], [-1.159, 3.24, 13.204], [-0.084, 0.077, 13.21], [-5.478, 7.199, 13.208], [-4.401, 4.033, 13.208], [-3.326, 0.866, 13.212], [-8.718, 7.986, 13.204], [-7.644, 4.821, 13.21], [-6.559, 1.665, 13.219], [-10.883, 5.615, 13.217], [-9.798, 2.457, 13.214], [-2.52, 4.482, 10.235], [-1.44, 1.318, 10.235], [-0.36, 6.856, 10.235], [-5.759, 5.274, 10.235], [-4.679, 2.109, 10.235], [-3.599, 7.647, 10.235], [-8.998, 6.064, 10.235], [-7.919, 2.9, 10.235], [-6.839, 8.438, 10.235], [-11.158, 3.691, 10.235], [-10.078, 0.527, 10.235], [-3.959, 5.801, 8.677], [-2.88, 2.637, 8.677], [-1.8, 8.174, 8.677], [-7.199, 6.592, 8.677], [-6.119, 3.428, 8.677], [-5.039, 0.264, 8.677], [-10.438, 7.383, 8.677], [-9.358, 4.219, 8.677], [-8.279, 1.055, 8.677], [-0.72, 5.01, 8.677], [-11.518, 1.846, 8.677], [-2.52, 4.482, 7.111], [-1.44, 1.318, 7.111], [-0.36, 6.856, 7.111], [-5.759, 5.274, 7.111], [-4.679, 2.109, 7.111], [-3.599, 7.647, 7.111], [-8.998, 6.064, 7.111], [-7.919, 2.9, 7.111], [-6.839, 8.438, 7.111], [-11.158, 3.691, 7.111], [-10.078, 0.527, 7.111]]}}], "notes_on_the_results": {"notes": ["in the first cell, the contact's top layer has distorted, by up to 0.07 Å, as in a charge density wave that fits this cell or by the sheet's pull, while the slab's bottom was held flat, so the barriers and the step in the vacuum level include any change that this makes in the contact", "in the slab's own method the sheet's valence edge lies at −0.05 eV from the Fermi level, so with 0.1 eV of smearing holes enter that band and hold the Fermi level there; the hole barrier uses HSE06's edge with its spin–orbit shift, which lies at −0.19 eV from that one"]}, "run_times": ["starting structure from the learned potential PET-MAD, 2 runs (58 to 90 atoms): 53 to 76 s each on 16 vCPUs (AMD EPYC).", "r²SCAN+rVV10 relaxation in our DFT code, 2 runs (58 to 90 atoms): 421 to 619 s each on 16 vCPUs (AMD EPYC).", "r²SCAN+rVV10 single point in our DFT code (58 atoms): 111 s on 16 vCPUs (AMD EPYC).", "r²SCAN+rVV10 single points on the whole and its two parts in our DFT code, 2 runs (58 to 90 atoms): 97 to 137 s each on 16 vCPUs (AMD EPYC).", "r²SCAN+rVV10 single point in our DFT code (90 atoms): 75 s on 60 vCPUs (AMD EPYC)."]}